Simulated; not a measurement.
{"material": "amorphous Ta₂O₅", "defect": "Si in place of O", "method": "These results are calculated by density functional theory, in the hybrid HSE06 unless a key names another functional. The film is modelled by 6 periodic cells, with no surface, which were chosen from 8 for a low energy and a wide gap. First the learned potential PET-MAD-S 1.6 quenched them from the melt at about 70 K/ps, with springs to keep hot anions from pairing. r²SCAN then aged each by keeping whichever of over 100 local disturbances lowered it, and r²SCAN+rVV10 relaxed it to zero stress. Plain r²SCAN then relaxed its atoms once more. Each site is a random O atom of a cell. The film only relaxes about the defect, and isn't melted or annealed with it, so an impurity that was there during growth may be bonded otherwise. Our plane-wave PAW DFT code relaxed each charge at fixed volume and spin, first in r²SCAN (500 eV) from distorted starts and from the neighbouring charges' structures, and then in HSE06 (450 eV) from the best of those, at Γ. Spin–orbit coupling and zero-point motion are left out. Charged cells have Kumagai and Oba's correction, and vertical levels that of Gake et al., both in our own code, with the film's dielectric constants from perturbation theory in r²SCAN, at Γ in one to three of its cells.", "known_error": "In our tests, mostly on vacancies, H and main-group guests in oxides and nitrides, a site's thermodynamic level in HSE06 moved by 0.05 eV in VASP at the same structures (root mean square), by 0.2 in a cell four times as large, and by 0.2 with 60% more starts, which moved a mean of six sites by 0.1. Most hardly moved, and a few by 1 eV or more. Those starts moved HSE06's vertical levels by 0.4 eV, and formation energies in both HSE06 and r²SCAN by 0.2, apart from two sites in Si₃N₄. Where we compared them, HSE06's gaps of such cells lay from about 1.5 eV under measured ones (SiO₂ and AlN) to about 1 over (Nb₂O₅), so whether a level near an edge is in a real film's gap isn't settled.", "check_against_measurements": "In HSE06, eleven vertical levels in amorphous oxides were 0.9 eV from measured absorption, photoemission and detrapping energies (root mean square), which misses our bar of 0.6, though an absorption also has the attraction that these leave out. The error in a change was 1.2 eV, against 2.1 for predicting none. HSE06's thermodynamic levels in two silicate glasses failed against redox potentials in melts: under 80% of pairs were in order, and changes were worse than predicting none. A melt compensates each charge and these cells don't, and the errors follow the defect's charge, by about 1 eV for each unit.", "definitions": "A level is the Fermi level at which two relaxed charges are equal in energy, whatever barrier lies between them. A vertical level keeps the atoms of its first charge, and has no attraction between electron and hole. Each method's edges are its own highest filled and lowest empty levels of the same cell with nothing added. They can be tail states, and they and the film's own traps can lie on the miscoordinated atoms that a fast quench leaves. U is the level at which a charge gains an electron less that at which it loses one. It is given only at sites where every carrier is on or beside the defect, so its mean needn't be the difference of the mean levels. A carrier counts as spread if under about half of it lies in a sphere of 15 atoms' volume. So small a cell can't hold a shallow, hydrogen-like state. A state with no unpaired electron is spin-restricted. Each method has its own state of each charge, which is the lowest that it found, except that one with a spread carrier has to be 0.7 eV lower to count, and one with a carrier trapped elsewhere 0.5 eV. Charges that weren't tried can be lower, as the film itself can trap further carriers. A bond is any contact within 0.45 Å of the covalent radii's sum that no third atom bridges at over 80°. Formation energies have the Fermi level at the method's own valence edge, and exchange atoms with Si and O₂ molecules. They leave out what the glass itself gained, where undoing the defect shows a gain. An atom's spin or share is that in its Voronoi cell.", "charges_tried": ["+2", "+1", "0", "−1", "−2"], "site": "3 of 6", "place_angstrom": [4.41, 3.44, 9.27], "bonds_of_the_O_that_was_there_in_r2scan": "Ta at 2.00, Ta at 2.08, Ta at 2.14 Å", "the_host_cells_atoms_by_number_of_bonds_in_r2scan": {"O": {"2": 53, "3": 22}, "Ta": {"5": 11, "6": 16, "7": 3}}, "structure_before_relaxing_made_from_the_r2scan_host": {"lattice_angstrom": [[11.624, -0.407, 0.183], [-0.397, 11.579, -0.076], [0.184, -0.077, 10.814]], "positions_angstrom": {"O1": [2.91, 5.74, 5.23], "O2": [9.47, 3.87, 9.41], "O3": [9.46, 6.57, 5.04], "O4": [4.05, 11.35, 11.11], "O5": [1.87, 8.79, 4.01], "O6": [4.8, 4.68, 3.79], "O7": [8.58, 9.22, 6.25], "O8": [9.9, 10.97, 2.96], "O9": [0.18, 5.49, 5.6], "O10": [2.19, 9.93, 1.69], "O11": [-0.23, 8.32, 6.18], "O12": [9.39, 3.57, 1.46], "O13": [-0.16, 4.14, 3.32], "O14": [2.23, 11.22, 5.72], "O15": [3.24, 1.93, 1.43], "O16": [4.48, 6.99, 6.96], "O17": [4.44, 8.81, 9.88], "O18": [5.48, 8.97, 5.09], "O19": [1.56, 3.87, 1.14], "O20": [4.92, 6.21, 9.63], "O21": [5.24, 0.93, 8.6], "O22": [9.74, 9.31, 0.92], "O23": [8.48, 1.84, 3.33], "O24": [10.16, 2.31, 7.24], "O25": [7.59, 8.34, 3.46], "O26": [4.18, 1.59, 3.75], "O27": [10.09, -0.37, 7.92], "O28": [1.49, 6.33, 2.96], "O29": [11.2, 1.51, 1.53], "O30": [-0.09, 6.08, 8.19], "O31": [5.13, 4.33, 6.66], "O32": [-0.27, 8.4, 2.58], "O33": [5.94, 2.55, 2.35], "O34": [7.23, 10.84, 2.43], "O35": [6.73, 3.68, 8.77], "O36": [1.76, 13.21, -1.05], "O37": [2.32, 7.27, 9.05], "O38": [6.88, 7.98, 7.79], "O39": [6.9, 8.16, 10.64], "O40": [7.65, 4.67, 3.51], "O41": [7.25, 4.02, 0.59], "O42": [9.58, 0.05, 10.85], "O43": [4.47, 10.83, 3.06], "O44": [11.07, 4.9, 0.4], "O45": [9.02, 6.4, 2.07], "O46": [0.69, 7.58, 11.17], "O47": [9.08, 4.74, 6.98], "O48": [2.39, 8.75, 6.8], "O49": [6.99, 10.84, 4.9], "O50": [8.37, 1.56, 9.04], "O51": [4.29, 4.05, 0.85], "O52": [3.9, 2.04, 6.41], "O53": [9.53, 7.35, 7.84], "O54": [-0.35, 10.74, 5.89], "O55": [5.95, 5.96, 11.87], "O56": [0.88, 0.93, 7.91], "O57": [3.18, -1.08, 8.9], "O58": [7.08, 11.04, 7.51], "O59": [3.07, 7.34, 1.13], "O60": [5.25, 8.53, 2.11], "O61": [0.72, -0.31, 0.19], "O62": [7.61, 5.75, 9.79], "O63": [0.04, 9.92, 8.49], "O64": [0.96, 2.04, 5.49], "O65": [4.92, 9.73, 7.63], "O66": [6.52, 6.42, 5.03], "O67": [2.02, 0.41, 3.39], "O68": [6.92, -0.78, 10.13], "O69": [1.96, 4.55, 9.61], "O70": [7.03, 2.34, 6.74], "O71": [9.84, 0.5, 5.37], "O72": [8.9, 9.35, 9.11], "O73": [9.72, 6.78, 10.38], "O74": [2.49, 3.43, 3.85], "Ta75": [10.29, 7.63, 1.27], "Ta76": [10.3, 11.22, 1.13], "Ta77": [0.98, 6.12, 9.67], "Ta78": [8.75, 0.09, 3.91], "Ta79": [5.81, 4.73, 10.26], "Ta80": [4.82, 5.68, 5.52], "Ta81": [10.14, 9.24, 7.38], "Ta82": [10.43, 6.03, 6.7], "Ta83": [1.26, 9.54, 5.57], "Ta84": [11.37, 3.35, 1.74], "Ta85": [1.44, 5.05, 4.26], "Ta86": [9.15, 4.9, 10.83], "Ta87": [5.32, 2.56, 7.62], "Ta88": [5.12, -0.74, 9.55], "Ta89": [1.64, 8.18, 2.1], "Ta90": [2.95, 3.08, 10.59], "Ta91": [7.98, 7.63, 9.27], "Ta92": [4.91, 7.6, 0.51], "Ta93": [6.03, 9.7, 3.36], "Ta94": [8.53, -0.27, 9.2], "Ta95": [7.65, 3.27, 2.39], "Ta96": [1.54, -0.26, 9.19], "Ta97": [6.67, 9.5, 6.53], "Ta98": [4.18, 3.25, 2.73], "Ta99": [2.67, 1.37, 5.02], "Ta100": [3.47, 0.06, 2.2], "Ta101": [11.16, 0.83, 6.7], "Ta102": [8.04, 6.6, 3.88], "Ta103": [8.47, 3.08, 7.84], "Ta104": [3.69, 8.22, 8.07], "Si105": [4.41, 3.44, 9.27]}}, "gap_in_hse06_ev": 4.79, "gap_in_r2scan_ev": 3.71, "levels": [{"charges": "+2/+1", "above_valence_edge_in_hse06_ev": 4.19, "below_conduction_edge_in_hse06_ev": 0.6, "above_valence_edge_in_r2scan_ev": 3.38, "notes_on_hse06": ["Here the spin changes on the atoms beside the Si, and hardly on the Si itself."]}, {"charges": "+1/0", "above_valence_edge_in_hse06_ev": 3.8, "below_conduction_edge_in_hse06_ev": 0.99, "above_valence_edge_in_r2scan_ev": 2.99, "notes_on_hse06": ["Here the spin changes on the atoms beside the Si, and hardly on the Si itself."]}, {"charges": "0/−1", "above_valence_edge_in_hse06_ev": 4.58, "below_conduction_edge_in_hse06_ev": 0.21, "above_valence_edge_in_r2scan_ev": 3.71, "notes_on_hse06": ["Here the spin changes on the atoms beside the Si, and hardly on the Si itself."]}, {"charges": "−1/−2", "above_valence_edge_in_hse06_ev": 3.94, "below_conduction_edge_in_hse06_ev": 0.86, "above_valence_edge_in_r2scan_ev": 3.12, "notes_on_hse06": ["Here the spin changes on the atoms beside the Si, and hardly on the Si itself."]}, {"charges": "+2/0", "above_valence_edge_in_hse06_ev": 3.99, "below_conduction_edge_in_hse06_ev": 0.8, "above_valence_edge_in_r2scan_ev": 3.19}, {"charges": "0/−2", "above_valence_edge_in_hse06_ev": 4.26, "below_conduction_edge_in_hse06_ev": 0.53, "above_valence_edge_in_r2scan_ev": 3.41}], "vertical_levels": [{"from_charge": "+1", "to_charge": "+2", "above_valence_edge_in_hse06_ev": 3.23, "below_conduction_edge_in_hse06_ev": 1.56}, {"from_charge": "0", "to_charge": "+1", "above_valence_edge_in_hse06_ev": 2.22, "below_conduction_edge_in_hse06_ev": 2.58}, {"from_charge": "−1", "to_charge": "0", "above_valence_edge_in_hse06_ev": 3.9, "below_conduction_edge_in_hse06_ev": 0.89}, {"from_charge": "−2", "to_charge": "−1", "above_valence_edge_in_hse06_ev": 3.01, "below_conduction_edge_in_hse06_ev": 1.78}], "u_by_charge_in_hse06_ev": {"+1": -0.39, "0": 0.78, "−1": -0.64}, "states_in_hse06": [{"charge": "+2", "unpaired_electrons": 0, "carriers": "on or beside the defect", "lowest_of_the_charges_tried_at_fermi_levels": "below 3.99 eV", "formation_energy_in_r2scan_ev": 1.05, "correction_included_in_hse06_ev": 0.39, "bonds_of_the_added_Si": "O at 1.67, O at 1.69, Ta at 2.54, Ta at 3.20 Å", "new_bonds_between_anions": ["O31–Si105 at 1.67 Å", "O35–Si105 at 1.69 Å"], "other_minima": [{"uncorrected_energy_over_this_in_hse06_ev": 0.17, "unpaired_electrons": 0}], "unpaired_electrons_tried_in_either_method": [0, 2], "starts": {"HSE06": 2, "r²SCAN": 12}, "largest_force_ev_per_angstrom": 0.031, "relaxed_positions_of_atoms_that_moved_over_0.15_angstrom": {"O4": [4.15, 11.25, 11.23], "O6": [4.84, 4.54, 3.86], "O21": [5.11, 0.69, 8.67], "O26": [4.16, 1.5, 3.58], "O31": [4.91, 4.33, 6.83], "O35": [6.67, 3.84, 8.74], "O36": [1.91, 13.21, -1.17], "O50": [8.18, 1.61, 8.99], "O52": [4.3, 1.46, 6.03], "O58": [6.86, 11.26, 7.39], "O70": [7.3, 2.38, 6.55], "Ta79": [5.92, 4.79, 10.39], "Ta87": [5.82, 1.21, 7.01], "Ta88": [5.09, -0.92, 9.65], "Ta99": [2.63, 1.3, 4.86], "Si105": [5.16, 3.36, 8.17]}}, {"charge": "+1", "unpaired_electrons": 1, "carriers": "on or beside the defect", "formation_energy_in_r2scan_ev": 4.44, "correction_included_in_hse06_ev": 0.15, "bonds_of_the_added_Si": "O at 1.68, O at 1.69, Ta at 2.55, Ta at 2.95 Å", "new_bonds_between_anions": ["O31–Si105 at 1.68 Å", "O35–Si105 at 1.69 Å"], "atoms_with_most_spin": [{"atom": "Ta90", "spin": 0.53, "from_the_added_atom_angstrom": 3.0, "bonds": "O at 1.83, O at 2.00, O at 2.03, O at 2.10, O at 2.22, Si at 2.95 Å"}], "other_minima": [{"uncorrected_energy_over_this_in_hse06_ev": 0.26, "unpaired_electrons": 1}], "unpaired_electrons_tried_in_either_method": [1, 3], "starts": {"HSE06": 2, "r²SCAN": 22}, "largest_force_ev_per_angstrom": 0.036, "relaxed_positions_of_atoms_that_moved_over_0.15_angstrom": {"O4": [4.16, 11.16, 11.24], "O6": [4.85, 4.52, 3.92], "O13": [-0.03, 4.04, 3.27], "O14": [2.09, 11.22, 5.61], "O15": [3.42, 1.86, 1.32], "O19": [1.61, 3.69, 0.98], "O20": [4.98, 6.15, 9.75], "O21": [5.09, 0.68, 8.69], "O26": [4.16, 1.51, 3.6], "O31": [4.91, 4.34, 6.88], "O35": [6.63, 3.83, 8.79], "O36": [1.93, 13.13, -1.16], "O50": [8.17, 1.61, 9.01], "O52": [4.26, 1.49, 6.06], "O55": [6.01, 5.99, 12.04], "O57": [3.13, -1.22, 8.98], "O58": [6.85, 11.27, 7.39], "O69": [2.1, 4.59, 9.51], "O70": [7.26, 2.39, 6.57], "Ta79": [5.9, 4.75, 10.48], "Ta87": [5.78, 1.22, 7.04], "Ta88": [5.1, -0.95, 9.66], "Ta90": [3.11, 3.08, 10.39], "Ta99": [2.61, 1.33, 4.85], "Si105": [5.1, 3.37, 8.23]}}, {"charge": "0", "unpaired_electrons": 0, "carriers": "on or beside the defect", "lowest_of_the_charges_tried_at_fermi_levels": "above 3.99 eV and below 4.26 eV", "formation_energy_in_r2scan_ev": 7.43, "bonds_of_the_added_Si": "O at 1.74, Ta at 2.55, Ta at 2.68 Å", "new_bonds_between_anions": ["O20–Si105 at 1.74 Å"], "other_minima": [{"uncorrected_energy_over_this_in_hse06_ev": 0.25, "unpaired_electrons": 0}], "unpaired_electrons_tried_in_either_method": [0, 2], "starts": {"HSE06": 2, "r²SCAN": 30}, "largest_force_ev_per_angstrom": 0.028, "relaxed_positions_of_atoms_that_moved_over_0.15_angstrom": {"O1": [2.94, 5.09, 5.68], "O4": [4.08, 11.13, 11.09], "O5": [1.8, 8.96, 4.39], "O6": [4.43, 4.81, 3.49], "O8": [10.02, 11.27, 2.94], "O10": [2.2, 9.89, 1.89], "O13": [0.1, 4.4, 3.06], "O14": [2.11, 11.29, 5.95], "O15": [3.17, 1.74, 1.35], "O16": [4.48, 6.95, 6.51], "O17": [4.34, 8.63, 9.83], "O19": [2.12, 3.98, 1.51], "O20": [4.85, 5.64, 8.78], "O22": [10.13, 9.38, 1.09], "O25": [7.68, 8.46, 3.49], "O26": [4.16, 1.52, 3.59], "O28": [2.04, 6.44, 3.54], "O29": [11.41, 1.74, 1.3], "O31": [5.58, 4.17, 6.19], "O32": [0.07, 7.89, 2.31], "O33": [5.92, 2.83, 2.52], "O35": [6.74, 3.44, 8.78], "O36": [1.93, 13.29, -1.22], "O37": [2.54, 6.8, 8.95], "O40": [7.82, 4.73, 3.49], "O43": [4.6, 10.83, 2.98], "O44": [10.95, 5.33, 0.56], "O45": [9.04, 6.57, 2.04], "O46": [0.46, 7.8, 10.4], "O48": [2.43, 8.65, 7.11], "O51": [4.51, 3.6, 0.6], "O52": [4.1, 1.86, 6.19], "O55": [5.43, 5.96, 11.4], "O56": [0.72, 1.1, 8.02], "O57": [3.24, -0.84, 8.83], "O59": [2.93, 7.43, 1.23], "O60": [5.26, 8.41, 2.27], "O61": [0.83, -0.2, 0.12], "O62": [7.5, 5.71, 9.69], "O63": [0.23, 10.01, 8.23], "O66": [6.42, 6.45, 4.64], "O67": [2.07, 0.28, 3.46], "O69": [1.2, 4.26, 10.26], "O70": [7.28, 2.29, 6.66], "O73": [9.46, 6.88, 10.39], "O74": [2.44, 3.19, 3.96], "Ta75": [10.44, 7.61, 1.03], "Ta76": [10.46, 11.4, 1.13], "Ta79": [5.79, 4.52, 10.1], "Ta80": [4.86, 5.5, 5.24], "Ta83": [1.22, 9.63, 6.02], "Ta84": [11.62, 3.59, 1.48], "Ta85": [1.55, 4.94, 4.45], "Ta87": [5.43, 2.45, 7.35], "Ta89": [1.85, 8.18, 2.6], "Ta92": [4.76, 7.78, 0.61], "Ta96": [1.6, -0.1, 9.14], "Ta98": [3.95, 3.16, 2.58], "Ta104": [3.88, 7.89, 7.97], "Si105": [3.8, 4.28, 8.44]}}, {"charge": "−1", "unpaired_electrons": 1, "carriers": "on or beside the defect", "formation_energy_in_r2scan_ev": 11.14, "correction_included_in_hse06_ev": -0.03, "bonds_of_the_added_Si": "O at 1.74, Ta at 2.50, Ta at 2.62 Å", "new_bonds_between_anions": ["O20–Si105 at 1.74 Å"], "atoms_with_most_spin": [{"atom": "Ta87", "spin": 0.39, "from_the_added_atom_angstrom": 2.6, "bonds": "O at 1.88, O at 2.02, O at 2.04, O at 2.10, O at 2.17, Si at 2.62 Å"}], "unpaired_electrons_tried_in_either_method": [1], "starts": {"HSE06": 2, "r²SCAN": 24}, "largest_force_ev_per_angstrom": 0.035, "relaxed_positions_of_atoms_that_moved_over_0.15_angstrom": {"O1": [2.93, 5.07, 5.67], "O4": [4.09, 11.12, 11.14], "O5": [1.8, 8.98, 4.43], "O6": [4.38, 4.81, 3.43], "O8": [9.99, 11.25, 2.93], "O10": [2.08, 9.92, 1.88], "O13": [0.12, 4.38, 3.03], "O14": [2.11, 11.3, 5.99], "O15": [3.11, 1.72, 1.39], "O16": [4.49, 6.94, 6.47], "O17": [4.36, 8.57, 9.84], "O19": [2.13, 4.0, 1.44], "O20": [4.85, 5.73, 8.74], "O22": [10.13, 9.38, 1.07], "O25": [7.74, 8.52, 3.53], "O26": [4.16, 1.5, 3.61], "O28": [2.0, 6.44, 3.55], "O29": [11.4, 1.72, 1.29], "O31": [5.62, 4.17, 6.06], "O32": [0.03, 7.89, 2.33], "O33": [5.92, 2.84, 2.56], "O35": [6.74, 3.5, 8.76], "O36": [1.98, 13.27, -1.23], "O37": [2.53, 6.79, 8.93], "O40": [7.86, 4.74, 3.49], "O44": [10.96, 5.33, 0.56], "O45": [9.02, 6.6, 2.02], "O46": [0.48, 7.79, 10.41], "O48": [2.48, 8.62, 7.11], "O51": [4.54, 3.5, 0.58], "O52": [4.02, 1.92, 6.24], "O55": [5.39, 5.94, 11.41], "O56": [0.72, 1.11, 8.02], "O57": [3.24, -0.89, 8.87], "O59": [2.99, 7.51, 1.34], "O60": [5.39, 8.4, 2.26], "O61": [0.81, -0.21, 0.09], "O62": [7.49, 5.72, 9.7], "O63": [0.29, 10.02, 8.18], "O66": [6.39, 6.47, 4.54], "O67": [2.05, 0.28, 3.5], "O69": [1.18, 4.24, 10.21], "O70": [7.27, 2.27, 6.67], "O73": [9.48, 6.87, 10.38], "O74": [2.43, 3.17, 3.93], "Ta75": [10.45, 7.6, 1.02], "Ta76": [10.45, 11.4, 1.13], "Ta79": [5.76, 4.53, 10.1], "Ta80": [4.85, 5.5, 5.17], "Ta83": [1.24, 9.63, 6.09], "Ta84": [11.64, 3.58, 1.45], "Ta85": [1.54, 4.92, 4.44], "Ta87": [5.38, 2.54, 7.37], "Ta89": [1.81, 8.22, 2.66], "Ta90": [2.96, 3.22, 10.48], "Ta92": [4.78, 7.78, 0.63], "Ta96": [1.64, -0.06, 9.15], "Ta98": [3.95, 3.13, 2.55], "Ta102": [8.11, 6.73, 3.76], "Ta104": [3.94, 7.84, 7.98], "Si105": [3.82, 4.37, 8.43]}}, {"charge": "−2", "unpaired_electrons": 0, "lowest_of_the_charges_tried_at_fermi_levels": "above 4.26 eV", "formation_energy_in_r2scan_ev": 14.25, "correction_included_in_hse06_ev": 0.1, "bonds_of_the_added_Si": "Ta at 2.44, Ta at 2.52, Ta at 2.55 Å", "unpaired_electrons_tried_in_either_method": [0], "starts": {"HSE06": 1, "r²SCAN": 13}, "largest_force_ev_per_angstrom": 0.02, "relaxed_positions_of_atoms_that_moved_over_0.15_angstrom": {"O1": [2.9, 5.19, 5.65], "O5": [1.87, 8.9, 4.39], "O6": [4.41, 4.86, 3.52], "O8": [9.99, 11.23, 2.93], "O10": [2.3, 9.91, 1.9], "O13": [0.04, 4.36, 3.08], "O14": [2.14, 11.25, 5.88], "O16": [4.59, 6.83, 6.75], "O17": [4.24, 8.87, 9.94], "O19": [2.07, 4.03, 1.53], "O20": [5.02, 6.61, 9.43], "O22": [10.03, 9.35, 1.1], "O28": [1.97, 6.41, 3.46], "O29": [11.4, 1.7, 1.3], "O31": [5.58, 4.08, 6.09], "O32": [0.13, 7.99, 2.27], "O33": [5.86, 2.84, 2.46], "O37": [2.49, 6.84, 8.97], "O43": [4.62, 10.89, 3.04], "O44": [10.94, 5.32, 0.59], "O45": [9.06, 6.56, 2.08], "O46": [0.42, 7.78, 10.39], "O48": [2.51, 8.62, 7.11], "O51": [4.43, 3.75, 0.58], "O52": [4.01, 1.88, 6.26], "O55": [5.64, 5.91, 11.66], "O56": [0.76, 1.05, 7.98], "O57": [3.24, -0.76, 8.77], "O62": [7.51, 5.72, 9.67], "O63": [0.25, 9.95, 8.22], "O65": [4.97, 9.59, 7.72], "O66": [6.4, 6.43, 4.69], "O69": [1.15, 4.23, 10.26], "O70": [7.24, 2.25, 6.74], "O73": [9.45, 6.87, 10.41], "O74": [2.41, 3.22, 3.97], "Ta75": [10.42, 7.59, 1.05], "Ta76": [10.44, 11.38, 1.13], "Ta79": [5.62, 4.73, 10.01], "Ta80": [4.84, 5.5, 5.32], "Ta83": [1.3, 9.55, 6.03], "Ta84": [11.6, 3.58, 1.5], "Ta85": [1.51, 4.95, 4.43], "Ta87": [5.34, 2.5, 7.47], "Ta89": [1.93, 8.19, 2.56], "Ta98": [3.92, 3.26, 2.57], "Ta104": [3.97, 7.87, 8.15], "Si105": [3.69, 4.15, 8.49]}}]}